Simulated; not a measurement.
{"formula": "Cs2VO(P2O7)", "space_group": "Pnma", "property": "lattice thermal conductivity", "of": {"temperature_K": 600}, "method": {"name": "the phonons' Boltzmann equation with three-phonon, four-phonon and isotope scattering but none by spins, and wave-like tunnelling between branches, on forces from r²SCAN+U", "program": "The DFT code, phono3py 4.13 and FourPhonon 1.3, with our own scripts for the force constants", "known_error": "In our tests near 300 K, some in PBEsol, crystals that were too anharmonic for this method or had imaginary modes came out at 0.3 to 4 times the measured value."}, "notes": ["The forces are those of the ferromagnetic state that was calculated, at 0 K. Heat that the spins carry is left out, and so is their scattering of phonons. That scattering would lower the lattice's part, above all where the spins are disordered. In our test at 300 K, MnF₂, MnO and MnTe, and NiO and Fe₂O₃ with a U, came out at 0.7 to 1.4 times their measured conductivities, but Cr₂O₃ at 3.4 times.", "An element's sites are numbered in the order in which the structure lists them.", "Wavevectors q are in the reciprocal axes of the conventional cell.", "The remaining notes are on the crystal's structure and ground state.", "r²SCAN+U can choose the wrong magnetic order, or give one to a crystal that really has none.", "A U can give moments to a compound with one d electron that really has none, as it does the metal SrVO₃, and VO₂, whose ions really pair."], "caution": "Some of these results are doubtful; see the notes after them.", "structure": {"cell": {"a": 13.402, "b": 7.264, "c": 9.542}, "sites": [["Cs", "4c", 0.0946, 0.25, 0.1277], ["Cs", "4c", 0.3997, 0.25, 0.914], ["V", "4c", 0.2879, 0.25, 0.4805], ["P", "8d", 0.1592, 0.0468, 0.7284], ["O", "4c", 0.1636, 0.25, 0.7996], ["O", "4c", 0.3994, 0.25, 0.5396], ["O", "8d", 0.0538, 0.5127, 0.711], ["O", "8d", 0.2154, 0.0631, 0.5882], ["O", "8d", 0.2233, 0.566, 0.8292]], "relaxed_in": "r²SCAN+U (U = 1 eV on V)", "starting_structure": "a measured one from the Crystallography Open Database"}, "values": {"conductivity_W_per_m_K": null}, "ground_state": {"method": "r²SCAN+U", "program": "dft", "energy_above_hull_meV_per_atom": 0, "magnetic_order": "ferromagnetic", "kind_of_order_is_decided_in_this_method": false}, "notes_on_the_results": {"notes": ["The conductivity isn't settled, since at 600 K the calculated widths of its phonons are on average 46.2% of their frequencies, counting none as over 100%, and we trust this perturbation theory only up to 8%. Without four-phonon scattering, whose calculated rates are unsure once they are so high, the mean width would be 12.7%. The fitted force constants give no imaginary phonon.", "The solution itself came to 1.03 W/(m K), as a mean over directions. That and the figures below may be far off, and count as no values. In our tests, crystals that were too anharmonic mostly came out at 0.4 to 0.9 times their measured conductivities, but CuI at 4 times. The force constants were fitted to the forces in 36 randomly displaced supercells, with Born charges found by perturbation theory with PBEsol+U, on the crystal as relaxed in that, with a U of 2.4 eV on V.", "By direction, the solution came to 1.34 W/(m K) along a, 0.89 along b and 0.88 along c.", "The heat capacity is 2.03 MJ/(m³ K). In displacements as large as classical thermal motion's, the cubic forces are 20% of the harmonic ones. The strongest bonds set that figure, which says little of a loosely held atom. Over all the modes, most of which carry little heat, the phonons' widths are on average 46.2% of their frequencies, and would be 12.7% without four-phonon scattering. Four-phonon collisions make 55% of the scattering of those that carry the heat.", "Half of the heat is carried by phonons below 330 cm⁻¹, and nine tenths below 730, in a spectrum that reaches 1253 and whose widest gap runs from 735 to 880. Half is carried by free paths of over 0.15 nm, in modes that hold 8.7% of the heat capacity. Half is carried by phonons that are faster than 1.2 km/s, and half by those that live longer than 0.14 ps. These medians follow whichever modes still carry the heat, so more scattering can raise them.", "By frequency, in steps of 200 cm⁻¹ from zero, the shares of the heat are 33, 30, 24, 3, 1 and 8%, with 1% above 1200. By branch, counted from the lowest at each wavevector, the first 6 carry 2, 2, 2, 3, 0 and 0%, and the other 150 together 90%.", "These are the 8 modes with the largest shares of the heat on this mesh of 75 wavevectors, each with its number of equivalent wavevectors, its frequency, speed and lifetime, and their joint share: branch 4 at q = (0, 0, 1/5), ×2, 27 cm⁻¹, 2.5 km/s, 0.79 ps, 2.2%; branch 1 at q = (1/3, 0, 0), ×2, 12 cm⁻¹, 1.4 km/s, 1.2 ps, 1.4%; branch 97 at q = (1/3, 1/5, 1/5), ×8, 489 cm⁻¹, 1.6 km/s, 0.35 ps, 1.1%; branch 3 at q = (0, 0, 1/5), ×2, 15 cm⁻¹, 2.0 km/s, 0.60 ps, 1.0%; branch 98 at q = (1/3, 1/5, 1/5), ×8, 489 cm⁻¹, 1.6 km/s, 0.32 ps, 1.0%; branch 2 at q = (0, 1/5, 0), ×2, 15 cm⁻¹, 1.5 km/s, 0.48 ps, 0.7%; branch 52 at q = (1/3, 1/5, 1/5), ×8, 168 cm⁻¹, 2.0 km/s, 0.13 ps, 0.7%; branch 100 at q = (1/3, 1/5, 1/5), ×8, 497 cm⁻¹, 1.4 km/s, 0.29 ps, 0.7%. The modes nearest Γ also stand for the longer waves that the mesh misses, so their shares, and those of the lowest frequencies, depend on the mesh. The four-phonon rates are sampled at random, so the lifetime and share of a mode that is scattered mostly that way can be far off.", "It would be 11% higher without four-phonon scattering, the same with one isotope of each element, and the same by relaxation times. Tunnelling between modes gives 96% of it, or 0.99 W/(m K), which is left out of the shares of the heat above. In grains of 100 nm, whose walls scatter every phonon, it is 1.03 W/(m K), or 100% as much. That includes 0.99 W/(m K) of tunnelling, which was calculated again with the walls' scattering added to the modes' widths. Of the heat in those grains, tunnelling aside, half is carried below 330 cm⁻¹ and nine tenths below 730, and the lowest three branches carry 7%. With tunnelling, the conductivity within such a grain is 1.34 W/(m K) along a, 0.89 along b and 0.88 along c. Tunnelling isn't calculated again for the mean values without four-phonon scattering and with one isotope of each element, but is held at 0.99 W/(m K).", "By the fitted force constants, the lowest optical mode at Γ is 14 cm⁻¹, with 48% of its kinetic energy on O (16% on O2 and 14% on O3) and 44% on Cs (39% on Cs1); and the lowest mode of the waves that double the cell, at q = (0, 0, 1/2), is 14 cm⁻¹, with 47% of its kinetic energy on O (14% on O2 and 13% on O4) and 36% on Cs (29% on Cs1). Under 40 cm⁻¹ the fit can be off by tens of cm⁻¹, and can hide a weak instability. A mode can be low because its atoms are heavy, so these shares needn't show which atom is held most loosely.", "At 600 K its phonons are strongly damped. Heat then also shifts their frequencies, which is left out, and can change the value by a third or more. The widths and the four-phonon share may be too high, and the conductivity too low, since the crystal has stiff bonds, with phonons up to 1253 cm⁻¹, and where such bonds swing, as in a molecular ion, this method can overstate four-phonon scattering.", "In its harmonic spectrum, by frozen waves, a mode at Γ or on the zone's boundary is too soft, beside the calculation's noise, to be sure of its frequency or that it's real.", "The remaining notes are on the crystal's structure and ground state.", "The magnetic order is undecided, since the lowest states are too close to rank with confidence."]}, "run_times": {"this_property": ["Drawing of randomly displaced supercells: 3 s on 4 vCPUs (AMD EPYC).", "r²SCAN+U single point, 40 runs (spin-polarised): from 45 s (156 atoms, 1 k-point) to 5.4 min (260 atoms, 2 k-points) on 16 vCPUs (Intel Xeon), summing to 79 min.", "PBEsol+U single point, 2 runs (52 atoms, 12 k-points, spin-polarised): 38 to 53 s each on 4 vCPUs (Intel Xeon).", "PBEsol+U single point (52 atoms, 54 k-points, spin-polarised): 42 s on 16 vCPUs (Intel Xeon).", "PBEsol+U search for the lowest filling of the orbitals (52 atoms, 4 k-points, spin-polarised, light settings): 55 s on 4 vCPUs (Intel Xeon).", "PBEsol+U relaxation (52 atoms, 12 k-points, spin-polarised, 8 steps): 67 s on 16 vCPUs (Intel Xeon).", "PBEsol+U single point with band energies, 2 runs (52 atoms, 54 k-points, spin-polarised): 64 s (bands at 4 k-points) and 85 s (bands at 48 k-points) on 16 vCPUs (Intel Xeon).", "PBEsol+U DFPT permittivity and Born charges with their ground state (52 atoms, 16 k-points, further k-points of its own for the field's response, spin-polarised): 3.0 min on 16 vCPUs (Intel Xeon).", "phono3py and FourPhonon, phonon Boltzmann transport with three-phonon scattering and randomly sampled four-phonon processes, after a fit of force constants to given forces (52 atoms, 75 three-phonon q-points): 9.4 min on 16 vCPUs (AMD EPYC).", "Together these used 26 vCPU-hours."]}}